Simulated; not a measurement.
{"material": "amorphous Ca₀.₆Al₀.₄O₁.₂ on GaN", "family": "amorphous insulators on GaN and silicon carbide", "design": {"channel": "GaN", "host": "Ca", "guest": "Al", "share": 0.4, "nitrogen": 0}, "what": "one cell of amorphous Ca₀.₆Al₀.₄O₁.₂", "formula": "Al22Ca33O66", "method": "Quenched from the melt with the learned potential PET-MAD, which also gave the vibrations, and relaxed with its cell in r²SCAN (our DFT code). The gap with vibrations is from one snapshot, so its difference from the gap at rest is noisy. A gap is at Γ. It passes over one filled level for every 20 anions, and up to as many empty ones that are spread over fewer than ten atoms. Our DFT code is version 0.2.0, and VASP is version 6.6.1, in our patched build r10. PET-MAD gives forces in two ways, as the gradient of its energy and by a quicker direct prediction, which needn't agree with it. This cell was quenched with the gradient, and the glasses in the method's own check against measurements with the direct forces. The optical permittivity is from r²SCAN in VASP.", "check_against_measurements": {"summary": "Barriers for holes were compared with 18 photoemission values from three groups, mostly of simple oxides on GaN. A change of insulator within one group's values was 0.63 eV off, against 1.03 eV for predicting no change, but among the metal oxides alone it was hardly better than predicting no change. Barriers for electrons failed the same check (1.6 eV off, no better than no change), and oxynitrides, the interface's own dipole and the other properties are unchecked.", "properties": {"barrier for holes": {"bar": "missed, with an error in a change of 0.63 eV, where 0.5 was allowed and predicting no change gives 1.03", "least_change_taken_as_resolved": "0.65 eV"}}, "failed": {"barrier for electrons": "an error in a change of 1.63 eV, against a bar of 0.50 and 1.60 for predicting no change"}}, "known_limit": "Against 12 measured cases on GaN and SiC, ten of this method's conduction edges were within about 0.8 eV, as often high as low. MgO's was about 3 eV too low, and that of an oxide of Al and Ti 1.5 eV too high. So a change in the barrier for electrons between insulators was no better than predicting none.", "caveats": ["By our own rule, a cell is partly crystallised if its cations' strongest Bragg peak is over half a perfect crystal's. Glassy ones have 0.15 to 0.4 of it, and some lie between.", "The hybrid's gaps of these glasses can miss those of real films by about 2 eV either way. Silica's is 9.9 eV against a measured 8.9 (Afanas'ev and Stesmans, 2000), and MgO's barriers on GaN are 2.3 eV for holes and 0.1 for electrons, against a measured 1.2 and 2.8 (Supardan and colleagues, 2019)."], "quench_ps": 13.8, "partly_crystallised": false, "density_g_cm3": 2.883, "optical_permittivity_zz": 2.963, "gap_ev": {"r2scan": 3.599, "hse06": 4.573, "dielectric_dependent_pbe0": 6.083, "dielectric_dependent_pbe0_with_vibrations": 5.904}, "cations": {"Al": {"anions_around": 4.045, "median_bond_angstrom": 1.766}, "Ca": {"anions_around": 5.455, "median_bond_angstrom": 2.383}}, "largest_force_left_ev_angstrom": 0.02, "structure_from_learned_potential": {"lattice_angstrom": [[11.972, 0.0, 0.0], [0.0, 11.972, 0.0], [0.0, 0.0, 11.972]], "sites_fractional": [["O", 0.8384, 0.5686, 0.1606], ["Al", 0.4138, 0.3302, 0.3316], ["O", 0.578, 0.8494, 0.6154], ["O", 0.0325, 0.8898, 0.9857], ["Al", 0.5207, 0.2673, 0.5688], ["O", 0.4228, 0.9773, 0.8131], ["Al", 0.1062, 0.2026, 0.2075], ["Ca", 0.3675, 0.8512, 0.046], ["O", 0.9298, 0.8912, 0.4255], ["Al", 0.3031, 0.6322, 0.9471], ["Ca", 0.1842, 0.4371, 0.3512], ["O", 0.3884, 0.6575, 0.0675], ["O", 0.4515, 0.3529, 0.9885], ["Ca", 0.8644, 0.9519, 0.7895], ["O", 0.9382, 0.5275, 0.958], ["O", 0.2538, 0.0012, 0.0079], ["O", 0.9254, 0.9447, 0.1815], ["O", 0.825, 0.2989, 0.9993], ["Ca", 0.9052, 0.2317, 0.3542], ["Ca", 0.959, 0.1638, 0.9681], ["O", 0.4046, 0.6004, 0.8419], ["O", 0.9988, 0.0939, 0.7911], ["O", 0.8323, 0.3575, 0.4818], ["O", 0.6719, 0.5139, 0.903], ["O", 0.8788, 0.5387, 0.7077], ["Al", 0.2986, 0.2231, 0.7216], ["Ca", 0.2391, 0.3348, 0.933], ["Ca", 0.5994, 0.8245, 0.251], ["Al", 0.0082, 0.9819, 0.5069], ["Al", 0.113, 0.83, 0.8766], ["Ca", 0.6706, 0.3333, 0.3676], ["Ca", 0.7154, 0.4915, 0.6058], ["O", 0.6042, 0.1543, 0.0649], ["Al", 0.0919, 0.0231, 0.6947], ["Ca", 0.7151, 0.4467, 0.0786], ["Ca", 0.9503, 0.6997, 0.6337], ["O", 0.603, 0.1567, 0.5066], ["Ca", 0.5444, 0.0378, 0.6554], ["O", 0.4119, 0.1911, 0.6368], ["Ca", 0.523, 0.4232, 0.8197], ["O", 0.783, 0.7754, 0.2683], ["O", 0.2205, 0.5174, 0.9788], ["O", 0.9291, 0.2972, 0.6924], ["Ca", 0.3414, 0.7011, 0.2742], ["O", 0.7825, 0.7609, 0.6769], ["Ca", 0.4935, 0.5528, 0.4509], ["O", 0.7297, 0.034, 0.6939], ["Al", 0.041, 0.2326, 0.7544], ["O", 0.5413, 0.9215, 0.0781], ["Al", 0.2624, 0.1159, 0.0985], ["Ca", 0.1669, 0.1968, 0.4783], ["Ca", 0.8355, 0.5224, 0.3465], ["O", 0.6058, 0.3405, 0.6651], ["O", 0.9781, 0.9282, 0.6433], ["O", 0.0219, 0.7373, 0.8089], ["Ca", 0.9506, 0.3955, 0.1207], ["Al", 0.2961, 0.0241, 0.8691], ["O", 0.1819, 0.9469, 0.7918], ["O", 0.5652, 0.6256, 0.6761], ["O", 0.8175, 0.0023, 0.9709], ["O", 0.4935, 0.3527, 0.453], ["O", 0.1538, 0.9929, 0.5494], ["O", 0.9725, 0.1947, 0.1529], ["Al", 0.0614, 0.6412, 0.3368], ["Ca", 0.383, 0.4749, 0.1182], ["O", 0.0518, 0.5271, 0.2417], ["O", 0.2015, 0.6447, 0.3783], ["O", 0.1825, 0.075, 0.2191], ["Ca", 0.319, 0.9245, 0.6442], ["Ca", 0.8538, 0.3974, 0.8448], ["O", 0.5272, 0.0426, 0.28], ["Al", 0.7691, 0.6935, 0.1465], ["Ca", 0.0029, 0.6412, 0.09], ["Al", 0.2456, 0.4496, 0.636], ["O", 0.3061, 0.8691, 0.2168], ["O", 0.2942, 0.1677, 0.8562], ["O", 0.3408, 0.7514, 0.6586], ["O", 0.2263, 0.7566, 0.935], ["Ca", 0.125, 0.9073, 0.1609], ["O", 0.0255, 0.7582, 0.253], ["O", 0.1951, 0.2469, 0.0943], ["Al", 0.8959, 0.9022, 0.0444], ["Ca", 0.6262, 0.9658, 0.9158], ["O", 0.3636, 0.4711, 0.3031], ["Al", 0.6274, 0.0708, 0.385], ["Ca", 0.779, 0.1741, 0.1398], ["O", 0.7377, 0.1419, 0.3252], ["O", 0.1604, 0.1748, 0.6779], ["O", 0.6695, 0.521, 0.4289], ["Ca", 0.9855, 0.4374, 0.5758], ["O", 0.6276, 0.6719, 0.1305], ["O", 0.1369, 0.5455, 0.6672], ["O", 0.6413, 0.9271, 0.4207], ["O", 0.4864, 0.7452, 0.3914], ["O", 0.1778, 0.3761, 0.5303], ["O", 0.0859, 0.2801, 0.3265], ["O", 0.4199, 0.9618, 0.4967], ["O", 0.2952, 0.367, 0.7465], ["Al", 0.9088, 0.8465, 0.2886], ["Al", 0.638, 0.7538, 0.7075], ["Al", 0.5253, 0.052, 0.1371], ["Ca", 0.2128, 0.673, 0.5573], ["O", 0.9658, 0.12, 0.4964], ["O", 0.6404, 0.7903, 0.85], ["O", 0.5078, 0.3261, 0.2122], ["O", 0.3202, 0.2233, 0.3558], ["O", 0.0607, 0.3106, 0.8753], ["O", 0.9811, 0.6111, 0.4577], ["O", 0.4039, 0.1359, 0.1133], ["Al", 0.4176, 0.6361, 0.6978], ["Al", 0.4951, 0.2536, 0.0846], ["O", 0.7981, 0.3559, 0.2319], ["Ca", 0.0772, 0.5445, 0.8409], ["Al", 0.5197, 0.8573, 0.4808], ["Ca", 0.8031, 0.1975, 0.5987], ["Ca", 0.8237, 0.6549, 0.8632], ["Ca", 0.7716, 0.902, 0.5519], ["Ca", 0.3439, 0.0296, 0.336], ["Ca", 0.5622, 0.6619, 0.9592], ["O", 0.359, 0.5383, 0.5993], ["O", 0.8424, 0.7638, 0.0369]]}, "structure_after_r2scan": {"lattice_angstrom": [[12.017, -0.448, -0.0], [-0.448, 12.036, -0.005], [-0.0, -0.005, 11.853]], "sites_fractional": [["O", 0.8156, 0.5756, 0.1647], ["Al", 0.4188, 0.3346, 0.3369], ["O", 0.5802, 0.8455, 0.6117], ["O", 0.0251, 0.8898, 0.9778], ["Al", 0.5252, 0.2664, 0.5744], ["O", 0.4202, 0.981, 0.813], ["Al", 0.1032, 0.1901, 0.2056], ["Ca", 0.3656, 0.8543, 0.0452], ["O", 0.9271, 0.8793, 0.4282], ["Al", 0.2857, 0.6301, 0.9626], ["Ca", 0.1938, 0.4408, 0.3367], ["O", 0.3787, 0.6615, 0.0762], ["O", 0.4528, 0.373, 0.0012], ["Ca", 0.8566, 0.944, 0.7891], ["O", 0.919, 0.5134, 0.9622], ["O", 0.2543, 0.9965, 0.009], ["O", 0.9366, 0.9352, 0.1799], ["O", 0.8387, 0.2803, 0.9868], ["Ca", 0.9077, 0.233, 0.3477], ["Ca", 0.9696, 0.1492, 0.9694], ["O", 0.3842, 0.6074, 0.8514], ["O", 0.002, 0.0897, 0.7898], ["O", 0.835, 0.3563, 0.4778], ["O", 0.6596, 0.5314, 0.9154], ["O", 0.8828, 0.5315, 0.7077], ["Al", 0.307, 0.2213, 0.726], ["Ca", 0.2455, 0.349, 0.9388], ["Ca", 0.5968, 0.8391, 0.2483], ["Al", 0.007, 0.979, 0.5045], ["Al", 0.1102, 0.8285, 0.8775], ["Ca", 0.6719, 0.3299, 0.3574], ["Ca", 0.7302, 0.4752, 0.5946], ["O", 0.5987, 0.1726, 0.0657], ["Al", 0.0929, 0.0217, 0.695], ["Ca", 0.7494, 0.4368, 0.0537], ["Ca", 0.9428, 0.7091, 0.6293], ["O", 0.6064, 0.1614, 0.5106], ["Ca", 0.5462, 0.0337, 0.656], ["O", 0.4156, 0.1834, 0.6409], ["Ca", 0.5188, 0.4381, 0.8169], ["O", 0.7721, 0.7838, 0.2643], ["O", 0.1872, 0.5199, 0.9808], ["O", 0.9449, 0.2877, 0.6799], ["Ca", 0.342, 0.7039, 0.2712], ["O", 0.7779, 0.7612, 0.6843], ["Ca", 0.5037, 0.5551, 0.4587], ["O", 0.7335, 0.0319, 0.6891], ["Al", 0.0498, 0.2285, 0.7519], ["O", 0.5384, 0.9378, 0.0811], ["Al", 0.2586, 0.1152, 0.0949], ["Ca", 0.1677, 0.2017, 0.4743], ["Ca", 0.8451, 0.5117, 0.3368], ["O", 0.6065, 0.3456, 0.6739], ["O", 0.9755, 0.9259, 0.6433], ["O", 0.0212, 0.7329, 0.8035], ["Ca", 0.9765, 0.3773, 0.1095], ["Al", 0.2978, 0.0264, 0.8702], ["O", 0.1804, 0.9472, 0.7913], ["O", 0.553, 0.6316, 0.6996], ["O", 0.818, 0.9994, 0.9758], ["O", 0.5002, 0.3528, 0.4599], ["O", 0.152, 0.997, 0.546], ["O", 0.9675, 0.1828, 0.1561], ["Al", 0.0618, 0.6379, 0.3373], ["Ca", 0.4775, 0.5129, 0.1454], ["O", 0.0356, 0.5226, 0.2441], ["O", 0.2023, 0.6377, 0.3707], ["O", 0.1795, 0.07, 0.2188], ["Ca", 0.3107, 0.9231, 0.6426], ["Ca", 0.8733, 0.3737, 0.8317], ["O", 0.5191, 0.0538, 0.2839], ["Al", 0.7488, 0.6942, 0.1478], ["Ca", 0.9814, 0.6368, 0.0933], ["Al", 0.2513, 0.444, 0.6374], ["O", 0.3061, 0.8725, 0.2188], ["O", 0.298, 0.1699, 0.8633], ["O", 0.3311, 0.7517, 0.6604], ["O", 0.2138, 0.7564, 0.948], ["Ca", 0.1271, 0.898, 0.1549], ["O", 0.0193, 0.7509, 0.2564], ["O", 0.1826, 0.2338, 0.0826], ["Al", 0.8925, 0.8973, 0.0438], ["Ca", 0.628, 0.9827, 0.9195], ["O", 0.3815, 0.4756, 0.3075], ["Al", 0.6229, 0.0763, 0.3875], ["Ca", 0.7775, 0.1726, 0.1337], ["O", 0.7361, 0.1459, 0.3239], ["O", 0.1671, 0.1743, 0.6781], ["O", 0.6785, 0.5196, 0.4233], ["Ca", 0.9956, 0.4388, 0.5725], ["O", 0.6042, 0.6761, 0.1356], ["O", 0.1444, 0.5282, 0.6775], ["O", 0.637, 0.9348, 0.419], ["O", 0.4877, 0.7435, 0.3896], ["O", 0.1828, 0.3816, 0.5209], ["O", 0.0919, 0.2799, 0.3171], ["O", 0.4211, 0.9565, 0.4987], ["O", 0.3097, 0.3652, 0.7444], ["Al", 0.9082, 0.8397, 0.288], ["Al", 0.6336, 0.7602, 0.7137], ["Al", 0.5175, 0.0666, 0.1396], ["Ca", 0.2089, 0.6569, 0.555], ["O", 0.9634, 0.1124, 0.4868], ["O", 0.6335, 0.8128, 0.8514], ["O", 0.5197, 0.3321, 0.2216], ["O", 0.3208, 0.2247, 0.3573], ["O", 0.0633, 0.3091, 0.8735], ["O", 0.992, 0.6119, 0.467], ["O", 0.399, 0.1462, 0.1169], ["Al", 0.4053, 0.6425, 0.7064], ["Al", 0.4923, 0.2678, 0.0889], ["O", 0.8123, 0.3517, 0.2202], ["Ca", 0.0663, 0.5516, 0.8396], ["Al", 0.5161, 0.8563, 0.4803], ["Ca", 0.812, 0.1866, 0.5874], ["Ca", 0.8166, 0.6411, 0.859], ["Ca", 0.7671, 0.899, 0.5461], ["Ca", 0.3377, 0.0303, 0.3418], ["Ca", 0.5527, 0.675, 0.9515], ["O", 0.3601, 0.5436, 0.5991], ["O", 0.8289, 0.7592, 0.0333]]}, "run_times": ["r²SCAN and HSE06 on the channel's crystal in our DFT code (4 atoms): 11 s on 16 vCPUs (Intel Xeon).", "melt and quench of the insulator on the channel with PET-MAD, 10 runs (298 atoms): 1,036 to 2,084 s each on 16 vCPUs (AMD EPYC, Intel Xeon).", "r²SCAN relaxation of the stack in our DFT code, 10 runs (388 atoms): 437 to 1,023 s each on 16 vCPUs (Intel Xeon).", "melt, quench and vibrations of the glass with PET-MAD, on its energy's gradient, 6 runs (121 atoms): 2,101 to 5,324 s each on 4 vCPUs (AMD EPYC, Intel Xeon).", "r²SCAN relaxation of the glass in our DFT code, 6 runs (121 atoms): 118 to 195 s each on 16 vCPUs (AMD EPYC, Intel Xeon).", "levels of the glass in our DFT code, once with HSE06 and twice with dielectric-dependent PBE0, 6 runs (121 atoms): 244 to 466 s each on 16 vCPUs (AMD EPYC, Intel Xeon)."]}